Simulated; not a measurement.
{"formula": "BaCaZr8(PO4)12", "space_group": "P-1", "property": "relaxed structure and formation energy", "method": {"name": "r²SCAN", "program": "dft", "known_error": "On oxides and halides in our tests, it missed measured formation enthalpies by 0.07 eV per atom and volumes by 1% on average. Its competing phases and elements may have used any of our builds. Put on one zero, their energies agreed within 0.13 meV per atom in nine of ten, but about one magnetic run in fifty ended in another state."}, "notes": ["The hull is built from a list of measured and predicted phases of these elements, in the same method. Most of those were relaxed by a learned potential and then loosely by DFT, which in a few left the potential's cell as it was.", "In our tests the cohesive energies of 22 transition metals missed by 0.4 eV per atom on average, and a compound carries its elements' errors in proportion.", "A label such as Zr1 counts that element's sites, in the structure's order.", "Our list of phases has no other structure of this formula, so none was compared.", "The relaxed crystal is itself among the listed phases, one from the Materials Project.", "The gap in r²SCAN is typically 20 to 30% too narrow, by our tests."], "caution": "Some of these results are doubtful; see the notes after them.", "values": {"formation_energy_eV_per_atom": -3.025, "energy_above_hull_meV_per_atom": 2, "cohesive_energy_eV_per_atom": 6.26, "band_gap_eV": 5.1, "density_g_per_cm3": 3.29, "volume_Å3_per_atom": 14.76, "magnetic_order": "none", "dimensions_of_bonding": 3, "is_polar": false, "nearest_neighbours_Å": {"P–O": 1.52, "Zr–O": 2.01, "Ca–O": 2.45, "Ba–O": 2.71}, "neighbours": {"Ba": "12 O (6 at 2.71 to 2.74 and 6 at 3.33 to 3.49 Å)", "Ca": "6 O (2 at 2.45, 2 at 2.48 and 2 at 2.54 Å)", "Zr1, Zr2, Zr3 and Zr4": "6 O at 2.01 to 2.18 Å [ZrO₆ octahedron, angles 76 to 99°]", "P1, P2, P3, P4, P5 and P6": "4 O at 1.52 to 1.55 Å", "O1, O14 and O17": "1 P at 1.53 Å, 1 Zr at 2.13 to 2.15 Å (P–O–Zr 139 to 145°) and 1 Ba at 3.33 to 3.49 Å", "O2, O4, O6, O7, O8, O10, O11, O12, O13, O15, O18, O20, O21, O23 and O24": "1 P at 1.52 to 1.54 Å and 1 Zr at 2.01 to 2.09 Å (P–O–Zr 148 to 162°)", "O3, O5 and O9": "1 P at 1.54 Å, 1 Zr at 2.11 to 2.13 Å (P–O–Zr 145 to 148°) and 1 Ba at 2.71 to 2.74 Å", "O16, O19 and O22": "1 P at 1.55 Å, 1 Zr at 2.14 to 2.18 Å (P–O–Zr 136 to 138°) and 1 Ca at 2.45 to 2.54 Å"}, "shortest_distances_of_other_pairs_Å": {"Ca–Zr": 3.44, "Ba–P": 3.58, "Ba–Zr": 3.59}, "lowest_mixture_of_other_formulas": [{"formula": "BaZr4(PO4)6", "space_group": "R-3", "share_of_atoms": 0.5, "formation_energy_eV_per_atom": -3.035, "structure_is_from": "the Materials Project"}, {"formula": "CaZr4(PO4)6", "space_group": "R-3", "share_of_atoms": 0.5, "formation_energy_eV_per_atom": -3.02, "structure_is_from": "the Materials Project"}], "energy_above_that_mixture_meV_per_atom": 2}, "structure": {"cell": {"a": 8.738, "b": 9.309, "c": 12.754, "alpha": 94.99, "beta": 90, "gamma": 90.07}, "sites": [["Ba", "1a", 0, 0, 0], ["Ca", "1h", 0.5, 0.5, 0.5], ["Zr", "2i", -0.0012, 0.2839, 0.3542], ["Zr", "2i", 0.0038, 0.3029, 0.8442], ["Zr", "2i", 0.4954, 0.7953, 0.3559], ["Zr", "2i", 0.5014, 0.7929, 0.8571], ["P", "2i", 0.1354, 0.3455, 0.1073], ["P", "2i", 0.1496, 0.6311, 0.3953], ["P", "2i", 0.2187, 0.0033, 0.7519], ["P", "2i", 0.2919, 0.5045, 0.7391], ["P", "2i", 0.3506, 0.8579, 0.1082], ["P", "2i", 0.3613, 0.1454, 0.3931], ["O", "2i", 0.0422, 0.2685, 0.1876], ["O", "2i", 0.0509, 0.6874, 0.4884], ["O", "2i", 0.0948, 0.2767, -0.0036], ["O", "2i", 0.0944, 0.5055, 0.1126], ["O", "2i", 0.0936, 0.0933, 0.812], ["O", "2i", 0.1003, 0.7069, 0.2989], ["O", "2i", 0.138, 0.4676, 0.3726], ["O", "2i", 0.1436, 0.8895, 0.6755], ["O", "2i", 0.1824, 0.8106, 0.0932], ["O", "2i", 0.1872, 0.5798, 0.6656], ["O", "2i", 0.19, 0.1623, 0.3757], ["O", "2i", 0.2008, 0.3954, 0.7975], ["O", "2i", 0.3066, 0.3291, 0.1262], ["O", "2i", 0.3151, 0.9339, 0.8342], ["O", "2i", 0.314, 0.1034, 0.6882], ["O", "2i", 0.3201, 0.6656, 0.42], ["O", "2i", 0.354, 0.023, 0.1167], ["O", "2i", 0.3687, 0.6137, 0.8184], ["O", "2i", 0.4151, 0.423, 0.6698], ["O", "2i", 0.3949, 0.9859, 0.4064], ["O", "2i", 0.4118, 0.7977, 0.2083], ["O", "2i", 0.4111, 0.24, 0.4932], ["O", "2i", 0.445, 0.7982, 0.0136], ["O", "2i", 0.4537, 0.1982, 0.3025]], "relaxed_in": "r²SCAN", "before_relaxation": {"source": "a calculated one from the Materials Project", "space_group": "P-1", "cell": {"a": 8.918, "b": 9.363, "c": 12.929, "alpha": 93.82, "beta": 90, "gamma": 90.01}, "sites": [["Ba", "1a", 0, 0, 0], ["Ca", "1h", 0.5, 0.5, 0.5], ["Zr", "2i", 0.0003, 0.2818, 0.3579], ["Zr", "2i", 0.0011, 0.3014, 0.8464], ["Zr", "2i", 0.4988, 0.7974, 0.3541], ["Zr", "2i", 0.4997, 0.7843, 0.859], ["P", "2i", 0.1393, 0.3508, 0.1062], ["P", "2i", 0.1513, 0.6341, 0.3962], ["P", "2i", 0.2148, 0.0009, 0.7529], ["P", "2i", 0.2892, 0.5028, 0.7408], ["P", "2i", 0.3527, 0.8602, 0.1081], ["P", "2i", 0.3632, 0.1509, 0.3927], ["O", "2i", 0.06, 0.281, 0.1961], ["O", "2i", 0.0653, 0.7072, 0.488], ["O", "2i", 0.0846, 0.2759, 0.0019], ["O", "2i", 0.0992, 0.511, 0.1058], ["O", "2i", 0.1, 0.0932, 0.8189], ["O", "2i", 0.1002, 0.7009, 0.2958], ["O", "2i", 0.1269, 0.4712, 0.3881], ["O", "2i", 0.1284, 0.8995, 0.6761], ["O", "2i", 0.183, 0.8227, 0.0974], ["O", "2i", 0.188, 0.5901, 0.6724], ["O", "2i", 0.1918, 0.1644, 0.3863], ["O", "2i", 0.1947, 0.3951, 0.7991], ["O", "2i", 0.3103, 0.3347, 0.1141], ["O", "2i", 0.3099, 0.9168, 0.8278], ["O", "2i", 0.3119, 0.1027, 0.6915], ["O", "2i", 0.3233, 0.6602, 0.4119], ["O", "2i", 0.3687, 0.0244, 0.1129], ["O", "2i", 0.3746, 0.6013, 0.8206], ["O", "2i", 0.4031, 0.4187, 0.6677], ["O", "2i", 0.4036, 0.9909, 0.401], ["O", "2i", 0.4117, 0.7978, 0.2083], ["O", "2i", 0.4213, 0.2409, 0.4908], ["O", "2i", 0.4376, 0.7916, 0.014], ["O", "2i", 0.4398, 0.2115, 0.2986]]}}, "notes_on_the_results": {"notes": ["DFT reaches this structure both by itself and after a learned potential has taken the relaxation's first steps. No distortion of lower symmetry was looked for, except any that an order of spins or orbitals brings, so the crystal may be unstable against one.", "Through its 12 O, Ba shares faces with 2 Zr, edges with 6 P, and corners with 6 Zr. Through its 6 O, Ca shares faces with 2 Zr, and corners with 6 P. Through its 6 O, each Zr shares faces with 0 to 1 Ba and 0 to 1 Ca, and corners with 0 to 2 Ba and 6 P. Through their 4 O, P1, P3 and P5 each share an edge with 1 Ba, and corners with 4 Zr. Through their 4 O, P2, P4 and P6 each share corners with 1 Ca and 4 Zr.", "The formation energy is relative to bcc Ba, fcc Ca, ω-Zr (lower in r²SCAN than its usual form), black P (measured enthalpies usually start from red P or else from white P, which lies higher) and O₂ molecules.", "No moments survive from a start with parallel spins.", "Whether the band gap is direct is left open, since the calculated cell is nearly 2 copies of a smaller one, whose bands it folds together."]}, "run_times": {"relaxation_and_ground_state": ["The learned potential PET-MAD, first guess at the structure, which DFT may not use (70 atoms): 40 s on 4 vCPUs (AMD EPYC).", "r²SCAN single point, 3 runs (70 atoms): from 21 s (8 k-points, spin-polarised) to 33 s (36 k-points) on 16 vCPUs (AMD EPYC), summing to 76 s.", "r²SCAN relaxation, 2 runs (70 atoms): 27 s (8 k-points, 6 steps) and 35 s (12 k-points, 5 steps) on 16 vCPUs (AMD EPYC).", "r²SCAN single point with band energies, 3 runs (70 atoms, 12 k-points): from 29 s (bands at 15 k-points) to 79 s (bands at 68 k-points) on 16 vCPUs (AMD EPYC), summing to 2.8 min.", "Together these used 85 vCPU-minutes."]}}